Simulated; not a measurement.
{"formula": "RbBa2IO6", "space_group": "R-3", "property": "electric field gradients and quadrupole couplings", "method": {"name": "r²SCAN", "program": "dft", "known_error": "In our tests on 74 crystals, 83 quadrupole couplings of various elements lay typically 10% from the measured ones, and within 25% four times in five, though small ones can be far off."}, "notes": ["The gradients are for atoms at rest. Vzz is the tensor's principal value of largest size. A coupling is the size of eQVzz/h, for the isotope's tabulated quadrupole moment Q (Stone, IAEA, INDC(NDS)-0833, 2021).", "Spin–orbit coupling is left out, which can move the gradients at and beside I. In our tests it moved some heavy elements' by next to nothing, and Bi's in Bi₂Se₃ by over half.", "The remaining notes are on the crystal's structure and ground state.", "The gap in r²SCAN is typically 20 to 30% too narrow, by our tests."], "caution": "The crystal's structure or ground state is in some doubt; see the notes after the results.", "values": {"sites": {"Rb": {"Vzz_1e21_V_per_m2": 4.95, "asymmetry": 0.0, "isotope": "87Rb", "quadrupole_coupling_size_MHz": 16.0, "highest_NQR_line_MHz": 7.99}, "Ba": {"Vzz_1e21_V_per_m2": 6.86, "asymmetry": 0.0, "isotope": "137Ba", "quadrupole_coupling_size_MHz": 39.2, "highest_NQR_line_MHz": 19.6}, "I": {"Vzz_1e21_V_per_m2": -0.123, "asymmetry": 0.0, "Vzz_axis": "along c", "isotope": "127I", "quadrupole_coupling_size_MHz": 2.05, "highest_NQR_line_MHz": 0.615}, "O": {"Vzz_1e21_V_per_m2": 13.4, "asymmetry": 0.13, "isotope": "17O", "quadrupole_coupling_size_MHz": 8.29, "highest_NQR_line_MHz": 2.48}}}, "structure": {"cell": {"a": 6.394, "c": 14.634}, "sites": [["Rb", "3a", 0, 0, 0], ["Ba", "6c", 0, 0, 0.2565], ["I", "3b", 0, 0, 0.5], ["O", "18f", 0.0444, 0.2598, 0.5748]], "relaxed_in": "r²SCAN", "starting_structure": "a calculated one from the Alexandria database"}, "ground_state": {"method": "r²SCAN", "program": "dft", "energy_above_hull_meV_per_atom": 27, "magnetic_order": "none"}, "notes_on_the_results": {"notes": ["By Löwdin's projections, I's p orbital along the axis of Vzz holds 0.83 electrons, and the two across it 0.83 each on average. These counts move charge from anions to cations, so they compare only between sites with like neighbours, and to about 0.03 electron. In our tests an imbalance of under 0.2 electron followed the gradient poorly.", "The remaining notes are on the crystal's structure and ground state.", "The crystal lies 27 meV per atom above another structure of this formula, one from our own calculations in space group P2_1/m."]}, "run_times": {"this_property": ["r²SCAN single point with electric field gradients (10 atoms, 6×6×6 k-mesh): 13 s on 4 vCPUs (Intel Xeon).", "r²SCAN single point (10 atoms, 6×6×6 k-mesh): 19 s on 4 vCPUs (Intel Xeon).", "Together these used 2.1 vCPU-minutes."]}}